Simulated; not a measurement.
{"formula": "Na2NiMn2O6", "space_group": "C2/m", "property": "refractive index and optical absorption", "method": {"name": "r²SCAN+U by independent particles, moved to HSE06's gap, without excitons, local fields, phonons or spin–orbit coupling", "program": "dft", "known_error": "We have no test on magnets, and in our tests on 54 other crystals with direct gaps over 1.2 eV, it missed the refractive index measured below the gap by 3% on average."}, "notes": ["In a magnet one shift for all transitions is crude, and those within an ion's own shell, which colour many such crystals, are missing.", "The onsets share the error of HSE06's gap. In our tests on 44 magnetic insulators of 3d metals, HSE06 missed the measured gap, mostly an edge of absorption, by 0.7 eV on average, and was usually too wide.", "Coordinates of k are in the reciprocal axes of the conventional cell.", "The remaining notes are on the crystal's structure and ground state.", "In our tests on oxides, the gap in r²SCAN with a U missed measured ones by 0.5 eV on average, and was about as often too wide as too narrow.", "r²SCAN+U can choose the wrong magnetic order, or give one to a crystal that really has none."], "caution": "The crystal's structure or ground state is in some doubt; see the notes after the results.", "values": {"refractive_index_at_long_wavelengths": 2.17, "electronic_permittivity": 4.73, "refractive_index_at_589_nm": 2.29, "refractive_index_at_589_nm_by_polarisation": {"perpendicular to the ab plane": 2.07, "along a": 2.39, "along b": 2.4}, "birefringence_at_long_wavelengths": 0.281, "birefringence_at_589_nm": 0.339, "abbe_number": 13, "onset_of_direct_absorption_at_1_per_μm_eV": 3.6, "onset_above_band_gap_eV": 0.56, "onset_of_direct_absorption_at_10_per_μm_eV": 3.83, "direct_absorption_at_589_nm_per_μm": 0, "efficiency_of_an_ideal_solar_cell_0.5_μm_thick_by_direct_absorption_percent": 0.7}, "structure": {"cell": {"a": 5.001, "b": 8.756, "c": 5.623, "beta": 106.14}, "sites": [["Na", "4g", 0, 0.1607, 0], ["Ni", "2c", 0, 0, 0.5], ["Mn", "4h", 0, 0.3347, 0.5], ["O", "4i", 0.2914, 0, 0.3111], ["O", "8j", 0.2342, 0.1798, 0.689]], "relaxed_in": "r²SCAN+U (U = 2.4 eV on Ni and 1.7 eV on Mn)", "starting_structure": "a guess, made by putting other elements into another crystal's structure, and relaxing or resizing it with learned potentials"}, "ground_state": {"method": "r²SCAN+U", "program": "dft", "energy_above_hull_meV_per_atom": 0, "magnetic_order": "ferrimagnetic", "kind_of_order_is_decided_in_this_method": false}, "notes_on_the_results": {"notes": ["Every transition is moved up by 0.96 eV, which makes the least direct gap 3.60 eV, as in HSE06. The band gap in HSE06 is 3.04 eV, and without a phonon or the flip of a spin nothing is absorbed between the two.", "The transition across r²SCAN+U's least direct gap, at a point near k = (0.21, 0.82, 0.31), is weak: its Kane energy 2|p|²/m is 0.16 eV, as a mean over polarisations. The first transition at that point whose mean Kane energy is 1 eV or more lies 1.79 eV higher.", "The polarisations' onsets lie close together: their spread, from where one reaches 1 per μm to where all do, is 0.05 eV.", "Up to 11 eV, the mean ε₂, smoothed by 0.1 eV, has peaks of 6.8 at 4.3 eV, 5.4 at 5.6 eV, 6.4 at 6.8 eV and 3.9 at 7.6 eV.", "Sunlight (AM1.5G) offers 1.6 mA/cm² above the band gap of 3.04 eV, of which a film 500 nm thick on a mirror, with no reflection at its front, absorbs 0.3 by direct transitions. With only the radiative loss of a perfect absorber with that gap, a film's efficiency would be 0.7%.", "The remaining notes are on the crystal's structure and ground state.", "The magnetic order is undecided, since the lowest states are too close to rank with confidence.", "The gap depends on the order: in r²SCAN+U and on the same k-points, another state, with opposed spins and no net moment, has a gap that is 0.09 eV wider."]}, "run_times": {"this_property": ["HSE06 single point with band energies (11 atoms, 4×4×4 k-mesh, bands at 4 k-points, spin-polarised): 26 s on 16 vCPUs (Intel Xeon).", "r²SCAN+U single point with independent-particle optics (11 atoms, 360 k-points, 97 bands, k·p interpolation between the k-points, spin-polarised): 37 s on 16 vCPUs (AMD EPYC).", "r²SCAN+U single point with independent-particle optics (11 atoms, 360 k-points, 1 k-point for the optics, 32 empty bands, spin-polarised): 27 s on 16 vCPUs (AMD EPYC).", "Together these used 24 vCPU-minutes."]}}